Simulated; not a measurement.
{"formula": "LaNiO3", "space_group": "Imma", "property": "band gap", "method": {"name": "HSE06, without phonons or spin–orbit coupling", "program": "dft", "known_error": "In our tests HSE06 and r²SCAN disagreed on which magnets are half-metals, as on Co₂MnSi and Co₂FeSi, and we have no test of one spin's gap against measurement."}, "notes": ["HSE06 exaggerates a metal's splitting of the spins, and can make a half-metal of one that really has no such gap, or no moments.", "The calculation keeps the crystal's symmetry, so it could miss a gap that needs orbitals or charges to order, or atoms to pair.", "The remaining notes are on the crystal's structure and ground state.", "r²SCAN+U can choose the wrong magnetic order, or give one to a crystal that really has none."], "caution": "The crystal's structure or ground state is in some doubt; see the notes after the results.", "structure": {"cell": {"a": 5.401, "b": 7.66, "c": 5.503}, "sites": [["La", "4e", 0, 0.25, 0.4969], ["Ni", "4a", 0, 0, 0], ["O", "4e", 0, 0.25, 0.9367], ["O", "8g", 0.25, 0.0344, 0.25]], "relaxed_in": "r²SCAN+U (U = 2.4 eV on Ni)", "starting_structure": "a calculated one from the Open Quantum Materials Database"}, "values": {"band_gap_eV": 0.0, "gap_of_one_spin_eV": 3.74, "sizes_of_the_largest_moments_within_atomic_spheres_μB": {"Ni": 1.19}}, "measured": ["Measured on LaNiO3 (R-3c): band gap 0 eV (a metal, no gap).", "Measured on LaNiO3 (phase not stated): band gap 0 eV (metallic, no gap)."], "ground_state": {"method": "r²SCAN+U", "program": "dft", "energy_above_hull_meV_per_atom": 0, "band_gap_eV": 0.0, "magnetic_order": "ferromagnetic"}, "notes_on_the_results": {"notes": ["It is a half-metal in HSE06: the minority spin has a gap of 3.74 eV, with the Fermi level about 1.5 eV above the gap's lower edge.", "In r²SCAN+U it is a half-metal too.", "The remaining notes are on the crystal's structure and ground state.", "The crystal comes out as a metal with its U, which suits insulators: a U favours moments, and an order of charges or orbitals that would open a gap can be missed."]}, "run_times": {"this_property": ["HSE06 single point with band energies, 2 runs (10 atoms, 5×5×5 k-mesh, bands at 15 k-points, spin-polarised): 43 to 54 s each on 16 vCPUs (AMD EPYC).", "PBEsol+U single point, 6 runs (10 atoms, 3×3×3 k-mesh, spin-polarised): 4 to 6 s each on 4 vCPUs (AMD EPYC), summing to 29 s.", "PBEsol+U search for the lowest filling of the orbitals (10 atoms, 3×3×3 k-mesh, spin-polarised, light settings): 19 s on 4 vCPUs (AMD EPYC).", "Together these used 29 vCPU-minutes."]}}